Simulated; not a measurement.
{"formula": "RbFeRu2O8", "space_group": "C2/m", "property": "altermagnetism and spin splitting", "method": {"name": "r²SCAN+U (U = 2.5 eV on Fe)", "program": "dft", "known_error": "Its classing of a given order agreed with a second analysis for all 137 antiferromagnets in our tests, so it is as sure as the calculated order and structure."}, "notes": ["These values belong to the calculated collinear order, which may well not be the real one, and another order would have others.", "The remaining notes are on the crystal's structure and ground state.", "r²SCAN+U can choose the wrong magnetic order, or give one to a crystal that really has none."], "caution": "The crystal's structure or ground state is in some doubt; see the notes after the results.", "structure": {"cell": {"a": 8.431, "b": 5.732, "c": 8.147, "beta": 97.92}, "sites": [["Rb", "2a", 0, 0, 0], ["Fe", "2c", 0, 0, 0.5], ["Ru", "4i", 0.3892, 0, 0.7016], ["O", "4i", 0.2344, 0, 0.5299], ["O", "4i", 0.3201, 0, 0.891], ["O", "8j", -0.0038, 0.244, 0.3201]], "relaxed_in": "r²SCAN+U (U = 2.5 eV on Fe)", "starting_structure": "a calculated one from the Alexandria database"}, "values": {"is_altermagnet": false, "largest_spin_moment_within_a_sphere_μB": 3.8}, "ground_state": {"method": "r²SCAN+U", "program": "dft", "energy_above_hull_meV_per_atom": 91, "magnetic_order": "antiferromagnetic", "kind_of_order_is_decided_in_this_method": false}, "notes_on_the_results": {"notes": ["In the calculated order, spins are opposed in all of the Fe–Ru pairs at 3.46 Å and in all at 3.49 Å. The real crystal's pattern can be another.", "It isn't an altermagnet, since a translation takes one spin's atoms to the other's, which makes the two spins' bands the same at every k-point. None of the orders that were searched is one.", "The remaining notes are on the crystal's structure and ground state.", "The magnetic order is undecided, since the lowest states are too close to rank with confidence.", "The gap depends on the order: in r²SCAN+U and on the same k-points, another state, with a net moment of 1.0 μB per formula unit, has a gap that is 0.06 eV narrower.", "The crystal has moments on Ru, which has no U, and in our tests on such compounds the gap in r²SCAN+U was typically a third of HSE06's.", "The ground state leaves out spin–orbit coupling, which is strong on Ru, and can change or remove the moments, and with them the order and any gap."]}}